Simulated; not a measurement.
{"formula": "Pt5Cu4Zn", "space_group": "P4/mmm", "property": "relaxed structure and formation energy", "method": {"name": "r²SCAN", "program": "our DFT code", "known_error": "On alloys and other crystals with few anions or none in our tests, it missed measured formation enthalpies by 0.05 eV per atom and volumes by 1.5% on average. Its competing phases and elements may have used any of our builds. Put on one zero, their energies agreed within 0.13 meV per atom in nine of ten, but about one magnetic run in fifty ended in another state."}, "notes": ["A learned potential took the relaxation's first steps, and DFT finished it. No distortion of lower symmetry was looked for, except any that an order of spins or orbitals brings, so the crystal may be unstable against one.", "The values with spin–orbit coupling rest on a further run, with no atom moved. All the others leave it out. In our tests on six compounds, our DFT code and VASP differed by 0.01 eV per atom on average in the coupling's effect on the formation energy.", "The hull is built from a list of measured and predicted phases of these elements, in the same method. Most of those were relaxed by a learned potential and then loosely by DFT, which in a few left the potential's cell as it was.", "In our tests the cohesive energies of 22 transition metals missed by 0.4 eV per atom on average, and a compound carries its elements' errors in proportion.", "The states at the Fermi level are averaged over about 0.1 eV.", "A label such as Pt1 counts that element's sites, in the structure's order.", "The formation energy is relative to fcc Pt, fcc Cu and hcp Zn.", "Our list of phases has no other structure of this formula, so none was compared."], "structure": {"cell": {"a": 2.779, "c": 17.612}, "sites": [["Pt", "1a", 0, 0, 0], ["Pt", "2g", 0, 0, 0.1989], ["Pt", "2g", 0, 0, 0.3988], ["Cu", "2h", 0.5, 0.5, 0.0994], ["Cu", "2h", 0.5, 0.5, 0.2981], ["Zn", "1d", 0.5, 0.5, 0.5]], "relaxed_in": "r²SCAN", "before_relaxation": {"source": "a calculated one from the Alexandria database", "space_group": "P4/mmm", "cell": {"a": 2.813, "c": 17.744}, "sites": [["Pt", "1a", 0, 0, 0], ["Pt", "2g", 0, 0, 0.1986], ["Pt", "2g", 0, 0, 0.3984], ["Cu", "2h", 0.5, 0.5, 0.0994], ["Cu", "2h", 0.5, 0.5, 0.2978], ["Zn", "1d", 0.5, 0.5, 0.5]]}}, "values": {"formation_energy_eV_per_atom": -0.255, "energy_above_hull_meV_per_atom": 22, "cohesive_energy_eV_per_atom": 4.8, "band_gap_eV": 0.0, "states_at_fermi_level_per_eV_per_atom": 0.55, "unenhanced_sommerfeld_coefficient_mJ_per_K2_per_mol_of_atoms": 1.29, "density_g_per_cm3": 15.81, "volume_Å3_per_atom": 13.6, "magnetic_order": "none", "formation_energy_with_spin_orbit_eV_per_atom": -0.237, "band_gap_with_spin_orbit_eV": 0.0, "states_at_fermi_level_with_spin_orbit_per_eV_per_atom": 0.57, "dimensions_of_bonding": 3, "is_polar": false, "nearest_neighbours_Å": {"Pt–Cu": 2.63, "Pt–Zn": 2.65}, "neighbours": {"Pt1": "8 Cu at 2.63 Å and 4 Pt at 2.78 Å [cuboctahedron]", "Pt2": "8 Cu at 2.63 Å and 4 Pt at 2.78 Å [cuboctahedron]", "Pt3": "4 Cu at 2.65 Å, 4 Zn at 2.65 Å and 4 Pt at 2.78 Å [cuboctahedron]", "Cu1": "8 Pt at 2.63 Å and 4 Cu at 2.78 Å [cuboctahedron]", "Cu2": "8 Pt (4 at 2.63 and 4 at 2.65 Å) and 4 Cu at 2.78 Å [cuboctahedron]", "Zn": "8 Pt at 2.65 Å and 4 Zn at 2.78 Å [cuboctahedron]"}, "shortest_distances_of_other_pairs_Å": {"Cu–Zn": 3.56}, "lowest_mixture_of_other_formulas": [{"formula": "PtCu", "space_group": "R-3m", "share_of_atoms": 0.733, "formation_energy_eV_per_atom": -0.184, "structure_is_from": "the Materials Project"}, {"formula": "Pt4CuZn3", "space_group": "I4/mmm", "share_of_atoms": 0.267, "formation_energy_eV_per_atom": -0.532, "structure_is_from": "Alexandria"}], "energy_above_that_mixture_meV_per_atom": 22}, "notes_on_the_results": {"notes": ["No lower state came from starting with parallel or opposed spins."]}, "run_times": {"relaxation_and_ground_state": ["The learned potential PET-MAD, first guess at the structure, which DFT may not use (10 atoms): 16 s on 4 vCPUs (AMD EPYC).", "Our DFT code, r²SCAN single point, 11 runs: from 9 s (10 atoms, 64 k-points, spin-polarised) to 30 s (20 atoms, 128 k-points, spin-polarised, light settings) on 4 vCPUs (AMD EPYC), summing to 3.1 min.", "Our DFT code, r²SCAN single point, 2 runs (20 atoms, spin-polarised, light settings): 18 s (162 k-points) and 21 s (128 k-points) on 16 vCPUs (AMD EPYC).", "Our DFT code, r²SCAN relaxation (10 atoms, 507 k-points, 6 steps): 11 s on 16 vCPUs (AMD EPYC).", "Our DFT code, r²SCAN single point with band energies (10 atoms, 392 k-points, bands at 198 k-points): 17 s on 16 vCPUs (AMD EPYC).", "Our DFT code, r²SCAN single point with density of states (10 atoms, 162 k-points, 1,296-point k-mesh for the density of states): 21 s on 4 vCPUs (AMD EPYC).", "Our DFT code, r²SCAN+SOC single point with density of states (10 atoms, 162 k-points, 1,296-point k-mesh for the density of states): 26 s on 16 vCPUs (AMD EPYC).", "Together these used 40 vCPU-minutes."]}}